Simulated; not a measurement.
{"formula": "KSr2Ta3O10", "space_group": "P4/mmm", "property": "band gap", "method": {"name": "HSE06, without phonons or spin–orbit coupling, but for the values that name the coupling", "program": "dft", "known_error": "In our tests on 25 oxides of early transition metals to which it gave 2 to 4 eV, HSE06 missed the measured gap, mostly an edge of absorption, by 0.4 eV on average, and was usually too wide."}, "notes": ["The change that spin–orbit coupling makes to the gap is from HSE06 made self-consistent with it."], "values": {"band_gap_eV": 3.56, "gap_type": "indirect", "valence_top_at": "M", "conduction_bottom_at": "Z", "least_direct_gap_eV": 3.91, "least_direct_gap_at": "Γ", "band_gap_with_spin_orbit_eV": 3.55, "least_direct_gap_with_spin_orbit_eV": 3.84}, "structure": {"cell": {"a": 3.919, "c": 15.236}, "sites": [["K", "1a", 0, 0, 0], ["Sr", "2g", 0, 0, 0.353], ["Ta", "1d", 0.5, 0.5, 0.5], ["Ta", "2h", 0.5, 0.5, 0.2124], ["O", "2e", 0, 0.5, 0.5], ["O", "2h", 0.5, 0.5, 0.0961], ["O", "2h", 0.5, 0.5, 0.3714], ["O", "4i", 0, 0.5, 0.2398]], "relaxed_in": "r²SCAN", "starting_structure": "a calculated one, made by putting other elements into a structure from the Materials Project or the Crystallography Open Database and relaxing it with the learned potential PET-OMat"}, "ground_state": {"method": "r²SCAN", "program": "dft", "energy_above_hull_meV_per_atom": 32, "band_gap_eV": 2.6, "band_gap_with_spin_orbit_eV": 2.58, "magnetic_order": "none"}, "run_times": {"this_property": ["HSE06 single point with band energies, 2 runs (16 atoms): 12 s (18 k-points, bands at 2 k-points) and 16 s (36 k-points, bands at 4 k-points) on 16 vCPUs (Intel Xeon).", "HSE06+SOC single point with band energies (16 atoms, 18 k-points, bands at 2 k-points): 30 s on 16 vCPUs (AMD EPYC).", "Together these used 15 vCPU-minutes."]}}